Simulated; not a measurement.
{"formula": "Sr2Cu4GaSn3", "space_group": "P-4m2", "property": "Bader charges", "method": {"name": "r²SCAN, with Bader's analysis of the density", "program": "our DFT code", "known_error": "In our tests on over 100 crystals, our DFT code's and VASP's mean charges of an element differed by 0.01 e in the median, and by about 0.3 e at most, in perchlorates, where our DFT code's match a calculation with all the electrons."}, "notes": ["Sites are numbered by element in the order of the structure's list, and are given only where an element's atoms differ by 0.05 e or more.", "A Bader charge is not an oxidation state: in a salt it's usually smaller, and in an alloy it also counts how the atoms share the space.", "Our own script averages the atoms' charges, and gives any maximum of the density on a bond between two like atoms of a non-metal or metalloid to those atoms.", "Electrons between the atoms, as in an electride, count as an atom's unless the density has a maximum there.", "The values leave out spin–orbit coupling."], "values": {"mean_charges_e": {"Sr": 1.38, "Cu": -0.42, "Ga": -0.14, "Sn": -0.31}, "charges_of_unlike_sites_e": {"Cu1": -0.33, "Cu2": -0.33, "Cu3": -0.52, "Sn1": -0.18, "Sn2": -0.37}, "mean_basin_volumes_Å3": {"Sr": 19.1, "Cu": 18.3, "Ga": 20.8, "Sn": 26.7}}, "structure": {"cell": {"a": 4.453, "c": 10.7}, "sites": [["Sr", "2g", 0, 0.5, 0.2483], ["Cu", "1a", 0, 0, 0], ["Cu", "1b", 0.5, 0.5, 0], ["Cu", "2g", 0, 0.5, 0.6268], ["Ga", "1c", 0.5, 0.5, 0.5], ["Sn", "1d", 0, 0, 0.5], ["Sn", "2g", 0, 0.5, 0.8724]], "relaxed_in": "r²SCAN", "starting_structure": "a calculated one from the Alexandria database"}, "ground_state": {"method": "r²SCAN", "program": "our DFT code", "energy_above_hull_meV_per_atom": 42, "magnetic_order": "none"}, "run_times": {"this_property": ["Our DFT code, r²SCAN single point with Bader charges (10 atoms, 432 k-points): 42 s on 4 vCPUs (AMD EPYC)."]}}